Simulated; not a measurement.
{"formula": "V2Si2O7", "space_group": "P-1", "property": "dielectric response", "method": {"name": "r²SCAN+U (U = 1 eV on V) finite displacements for the vibrations and the Born charges, by forces and Berry phases, and HSE06 perturbation theory for the electronic permittivity, at 0 K, in its magnetic order", "program": "dft", "known_error": "In our tests of this method on magnetic insulators in which HSE06 gave a value, most of them with a U, the electronic permittivity was typically 5% from the measured one (12 crystals, whose mean errors reached 10%), and the static one typically 7% (15, many measured at room temperature, whose mean errors reached 21%)."}, "notes": ["Perturbation theory here doesn't take r²SCAN with spin, so the electronic permittivity is HSE06's, on the same structure.", "The indices and the reflectance, at normal incidence, hold well below the gap and above the vibrations, and the polarisability is by Clausius and Mossotti's relation. A single permittivity is a mean over directions, and the single index and the reflectance follow from the mean electronic permittivity. The principal indices are listed lowest first, and the birefringence is their spread.", "Tensors have x along a and y in the plane of a and b, and a Born tensor is that of the atom at its site's listed position, with a row for each direction of the field. An element's sites are numbered in the structure's order.", "The listed frequencies are harmonic, at Γ and transverse, with each degenerate set given once. Stability away from Γ wasn't calculated.", "The remaining notes are on the crystal's structure and ground state.", "In our tests on oxides, the gap in r²SCAN with a U missed measured ones by 0.5 eV on average, and was about as often too wide as too narrow.", "r²SCAN+U can choose the wrong magnetic order, or give one to a crystal that really has none."], "caution": "The crystal's structure or ground state is in some doubt; see the notes after the results.", "values": {"static_permittivity": 9.41, "electronic_permittivity": 3.54, "ionic_permittivity": 5.87, "refractive_index": 1.88, "principal_refractive_indices": [1.816, 1.884, 1.941], "birefringence": 0.125, "reflectance_below_the_gap": 0.094, "electronic_polarisability_Å3_per_formula_unit": 13.0, "static_permittivity_tensor": [[8.67, -0.39, -1.72], [-0.39, 9.07, 1.5], [-1.72, 1.5, 10.5]], "electronic_permittivity_tensor": [[3.4, 0, -0.15], [0, 3.65, 0.13], [-0.15, 0.13, 3.57]], "born_charges_e": [{"site": "V", "mean": 3.43, "tensor": [[2.89, 0.16, -0.41], [0.05, 3.81, 0.31], [-0.33, 0.24, 3.59]]}, {"site": "Si", "mean": 3.78, "tensor": [[4.21, -0.15, -0.05], [0.1, 3.71, 0.04], [-0.21, 0.32, 3.42]]}, {"site": "O1", "mean": -2.05, "tensor": [[-1.89, 0.45, 0.69], [0.48, -1.86, -0.86], [0.83, -0.85, -2.4]]}, {"site": "O2", "mean": -2.14, "tensor": [[-2.46, -0.59, -0.4], [-0.67, -2.03, 0.1], [-0.45, 0.12, -1.93]]}, {"site": "O3", "mean": -2.06, "tensor": [[-1.72, -0.42, 0.51], [-0.48, -2.8, -0.12], [0.51, -0.19, -1.67]]}, {"site": "O4", "mean": -1.98, "tensor": [[-1.97, 0.78, -0.01], [0.76, -1.76, 0.1], [0.07, -0.06, -2.21]]}], "infrared_active_frequencies_cm-1": [117, 163, 250, 274, 341, 370, 385, 479, 502, 551, 592, 839, 870, 896, 1223], "permittivity_that_each_adds": [0.36, 0.56, 0.15, 0.23, 1.3, 0.48, 0.59, 0.46, 0.29, 0.4, 0.09, 0.22, 0.26, 0.38, 0.11], "other_optical_frequencies_cm-1": [198, 230, 252, 272, 325, 392, 426, 434, 479, 512, 570, 705, 906, 929, 958], "highest_polar_longitudinal_frequency_cm-1": 1289}, "structure": {"cell": {"a": 4.639, "b": 5.112, "c": 5.32, "alpha": 105.67, "beta": 96.41, "gamma": 97.98}, "sites": [["V", "2i", 0.4905, 0.3236, 0.6914], ["Si", "2i", 0.095, 0.7724, 0.7707], ["O", "1a", 0, 0, 0], ["O", "2i", 0.2252, 0.4027, 0.3922], ["O", "2i", 0.2888, 0.9319, 0.6031], ["O", "2i", 0.2901, 0.5921, 0.9131]], "relaxed_in": "r²SCAN+U (U = 1 eV on V)", "starting_structure": "a calculated one from the Alexandria database"}, "ground_state": {"method": "r²SCAN+U", "program": "dft", "energy_above_hull_meV_per_atom": 44, "magnetic_order": "antiferromagnetic"}, "notes_on_the_results": {"notes": ["Of the 5.87 that the ions add to the mean permittivity, 1.30 comes from the vibration at 341 cm⁻¹ (kinetic energy 63% O and 36% V), 0.59 from that at 385 cm⁻¹ (44% O, 41% V and 15% Si) and 0.56 from that at 163 cm⁻¹ (93% O). The lowest vibration that adds 0.1 or more is at 117 cm⁻¹ (80% O and 13% V), and adds 0.36. The polar vibrations' mean frequency, weighted by what each adds and taken over inverse squares, is 275 cm⁻¹.", "The lowest optical vibration's kinetic energy is 80% O and 13% V, and the highest one's 85% O and 15% Si.", "The structure's symmetry forbids piezoelectricity.", "For comparison, the crystal was relaxed again and calculated wholly in PBEsol, with a U of 2.4 eV on V. Its volume there is 0.3% smaller. That gives a mean electronic permittivity of 4.13 and a static one of 10.5, with the lowest vibration at 103 cm⁻¹. That relaxation, and any run in PBEsol with phonons or Berry phases, count in this record's times, but not in its values.", "The remaining notes are on the crystal's structure and ground state.", "Learned potentials relaxed some other structures of this formula and put them higher, and DFT didn't calculate them, so one may still be lower."]}, "run_times": {"this_property": ["r²SCAN+U finite-difference Γ-point phonons with their ground state (22 atoms, 72 k-points, spin-polarised): 40 min on 16 vCPUs (AMD EPYC).", "r²SCAN+U single point with Berry-phase polarisation, 34 runs (22 atoms, 126 k-points, spin-polarised): 90 s to 3.1 min each on 16 vCPUs (AMD EPYC), summing to 86 min.", "HSE06 single point (22 atoms, 24 k-points, spin-polarised): 5.5 min on 16 vCPUs (AMD EPYC).", "HSE06 DFPT permittivity and Born charges with their ground state (22 atoms, 24 k-points, spin-polarised): 26 min on 32 vCPUs (AMD EPYC).", "PBEsol+U single point, 3 runs (22 atoms, spin-polarised): from 8 s (50 k-points) to 22 s (168 k-points) on 16 vCPUs (AMD EPYC), summing to 39 s.", "PBEsol+U single point, 2 runs (22 atoms, 24 k-points, spin-polarised, light settings): 8 to 11 s each on 4 vCPUs (AMD EPYC).", "PBEsol+U search for the lowest filling of the orbitals, 2 runs (22 atoms, spin-polarised, light settings): 5 s (16 k-points) and 35 s (12 k-points) on 4 vCPUs (AMD EPYC).", "PBEsol+U relaxation (22 atoms, 50 k-points, spin-polarised, 9 steps): 15 s on 16 vCPUs (AMD EPYC).", "PBEsol+U single point with band energies, 2 runs (22 atoms, 168 k-points, spin-polarised): 16 s (bands at 14 k-points) and 30 s (bands at 139 k-points) on 16 vCPUs (AMD EPYC).", "PBEsol+U DFPT Γ-point phonons, permittivity and Born charges with their ground state (22 atoms, 72 k-points, 96-point k-mesh for the field's response in a reduced basis, spin-polarised): 41 min on 16 vCPUs (AMD EPYC).", "Together these used 61 vCPU-hours."]}}